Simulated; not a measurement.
{"formula": "Nb2IrS6", "space_group": "C2/m", "property": "relaxed structure and formation energy", "method": {"name": "r²SCAN+rVV10", "program": "dft", "known_error": "On layered crystals in our tests, it missed measured formation enthalpies by 0.08 eV per atom and volumes by 1.9% on average. Its competing phases and elements may have used any of our builds. Put on one zero, their energies agreed within 0.13 meV per atom in nine of ten, but about one magnetic run in fifty ended in another state."}, "notes": ["The values with spin–orbit coupling rest on a further run, with no atom moved. All the others leave it out.", "The hull is built from a list of measured and predicted phases of these elements, in the same method. Most of those were relaxed by a learned potential and then loosely by DFT, which in a few left the potential's cell as it was.", "In our tests the cohesive energies of 22 transition metals missed by 0.4 eV per atom on average, and a compound carries its elements' errors in proportion.", "The states at the Fermi level are averaged over about 0.1 eV.", "A label such as S1 counts that element's sites, in the structure's order.", "The formation energy is relative to fcc Ir, bcc Nb and orthorhombic S₈.", "Our list of phases has no other structure of this formula, so none was compared."], "structure": {"cell": {"a": 12.264, "b": 3.412, "c": 9.659, "beta": 119.34}, "sites": [["Ir", "2a", 0, 0, 0], ["Nb", "4i", 0.3468, 0, 0.6946], ["S", "4i", -0.0076, 0, 0.2467], ["S", "4i", 0.3225, 0, 0.4139], ["S", "4i", 0.3446, 0, 0.9382]], "relaxed_in": "r²SCAN+rVV10", "before_relaxation": {"source": "a calculated one from the Alexandria database", "space_group": "C2/m", "cell": {"a": 13.728, "b": 3.428, "c": 10.201, "beta": 123.67}, "sites": [["Ir", "2a", 0, 0, 0], ["Nb", "4i", 0.3469, 0, 0.6955], ["S", "4i", 0.0034, 0, 0.2423], ["S", "4i", 0.3129, 0, 0.4186], ["S", "4i", 0.3556, 0, 0.9358]]}}, "values": {"formation_energy_eV_per_atom": -0.942, "energy_above_hull_meV_per_atom": 71, "cohesive_energy_eV_per_atom": 5.34, "band_gap_eV": 0.0, "states_at_fermi_level_per_eV_per_atom": 0.16, "unenhanced_sommerfeld_coefficient_mJ_per_K2_per_mol_of_atoms": 0.37, "density_g_per_cm3": 5.38, "volume_Å3_per_atom": 19.57, "magnetic_order": "none", "formation_energy_with_spin_orbit_eV_per_atom": -0.941, "band_gap_with_spin_orbit_eV": 0.0, "states_at_fermi_level_with_spin_orbit_per_eV_per_atom": 0.16, "dimensions_of_bonding": 2, "is_polar": false, "nearest_neighbours_Å": {"Nb–S": 2.37, "Ir–S": 2.41}, "neighbours": {"Ir": "6 S (4 at 2.41 and 2 at 2.43 Å) and 4 Nb at 3.12 Å [IrS₆ octahedron, angles 81 to 99°]", "Nb": "6 S at 2.37 to 2.58 Å and 2 Ir at 3.12 Å [NbS₆ octahedron, angles 85 to 100°]", "S1": "1 Ir at 2.43 Å and 2 Nb at 2.46 Å", "S2": "3 Nb (2 at 2.49 and 1 at 2.58 Å)", "S3": "1 Nb at 2.37 Å and 2 Ir at 2.41 Å"}, "shortest_distances_of_other_pairs_Å": {"Ir–Ir": 3.41, "Nb–Nb": 3.41}, "lowest_mixture_of_other_formulas": [{"formula": "NbIrS4", "space_group": "Pmn2_1", "share_of_atoms": 0.667, "formation_energy_eV_per_atom": -0.906, "structure_is_by_analogy": true}, {"formula": "NbS2", "space_group": "P6_3/mmc", "share_of_atoms": 0.333, "formation_energy_eV_per_atom": -1.225, "structure_is_from": "the Materials Project"}], "energy_above_that_mixture_meV_per_atom": 71}, "notes_on_the_results": {"notes": ["DFT reaches this structure both by itself and after a learned potential has taken the relaxation's first steps. No distortion of lower symmetry was looked for, except any that an order of spins or orbitals brings, so the crystal may be unstable against one.", "Through its 6 S, Ir shares edges with 2 Ir and 4 Nb. Through its 6 S, Nb shares edges with 2 Ir and 4 Nb.", "The strongest bonds, judged by their lengths, form layers, and the shortest contact between those is S–S at 3.53 Å.", "No lower state came from starting with parallel spins."]}, "run_times": {"relaxation_and_ground_state": ["The learned potential PET-MAD, first guess at the structure, which DFT may not use (9 atoms): 15 s on 4 vCPUs (AMD EPYC).", "r²SCAN+rVV10 single point, 3 runs (9 atoms): from 9 s (200 k-points, light settings) to 21 s (54 k-points, spin-polarised) on 4 vCPUs (AMD EPYC), summing to 40 s.", "r²SCAN+rVV10 single point, 2 runs (9 atoms, 200 k-points, spin-polarised, light settings): 8 s each on 16 vCPUs (AMD EPYC).", "r²SCAN+rVV10 relaxation, 4 runs (9 atoms): from 10 s (80 k-points, 7 steps) to 16 s (225 k-points, 9 steps) on 16 vCPUs (AMD EPYC), summing to 49 s.", "r²SCAN+rVV10 single point with band energies (9 atoms, 288 k-points, bands at 346 k-points): 12 s on 16 vCPUs (AMD EPYC).", "r²SCAN+rVV10 single point with density of states (9 atoms, 108 k-points, 864-point k-mesh for the density of states): 8 s on 16 vCPUs (AMD EPYC).", "r²SCAN+rVV10+SOC single point with density of states (9 atoms, 108 k-points, 864-point k-mesh for the density of states): 22 s on 16 vCPUs (AMD EPYC).", "Together these used 32 vCPU-minutes."]}}